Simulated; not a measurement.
{"formula": "HfB2", "space_group": "P6/mmm", "property": "orbital make-up of the electronic states", "method": {"name": "r²SCAN, with Löwdin's projections of the states", "program": "our DFT code", "known_error": "In our tests on 61 crystals, our DFT code and VASP agreed within 0.05 eV on a centre and 1 point on a share nine times in ten, but another choice of orbitals often changes a share by 10 to 60% of itself, and typically moves a centre by 0.1 eV, or by 0.3 for an early metal's d and 0.7 for a metal's p."}, "notes": ["Our DFT code projects the states on free atoms' orbitals, made orthogonal by Löwdin's method, and our own script averages over energy, so counts and shares are approximate.", "A shell's centre is the mean energy of the middle 80% of its filled states, over all its element's atoms, and its marks are the means around their 10% and 90% points. Its count includes its share of the bonds, so a formally empty shell has one too.", "Energies are from the Fermi level, and states are counted down to −17 eV. A shell may have gaps between its marks, so its centre is a mean and needn't be a level. Weight in a distant band can pull a mark far out, and the centre too.", "Densities of states are of both spins, and are converged to about 5%, except beside narrow peaks and in dips. Those at the Fermi level are averaged over about 0.1 eV, so beside a steep edge they take in its tail.", "The rest of the states lies in shells that aren't named, such as most elements' outer s, or in no orbital, as between the atoms. Most metals' empty p shells aren't projected on, so their neighbours' counts and shares take in part of that weight.", "These states are calculated without spin–orbit coupling, which would split Hf 5d."], "values": {"filled_shells": {"Hf 5d": {"electrons_per_atom": 3.0, "centre_eV": -4.35, "lower_mark_eV": -10.2, "upper_mark_eV": -1.5}, "B 2p": {"electrons_per_atom": 2.5, "centre_eV": -5.41, "lower_mark_eV": -10.1, "upper_mark_eV": -2.8}}, "states_at_the_fermi_level_per_eV_per_atom": 0.088, "mean_states_per_eV_per_atom_in_ranges_from_the_fermi_level": {"−1.5 to 0 eV": 0.092, "−0.3 to 0 eV": 0.065, "0 to 0.3 eV": 0.1, "0 to 1.5 eV": 0.19}, "shares_at_the_fermi_level_percent": {"Hf 5d": 71, "B 2p": 27, "the rest": 3}, "states_at_the_fermi_level_per_eV_per_atom_of_its_element": {"Hf 5d": 0.19, "B 2p": 0.035}}, "structure": {"cell": {"a": 3.136, "c": 3.479}, "sites": [["Hf", "1a", 0, 0, 0], ["B", "2d", "1/3", "2/3", 0.5]], "relaxed_in": "r²SCAN", "starting_structure": "a measured one from the Crystallography Open Database"}, "ground_state": {"method": "r²SCAN", "program": "our DFT code", "energy_above_hull_meV_per_atom": 0, "magnetic_order": "none"}, "notes_on_the_results": {"notes": ["Within 1.5 eV of the Fermi level the density of states, per eV and atom and averaged over about 0.1 eV, is highest (0.39) at the upper end of that range. Within 1.5 eV of the Fermi level it is lowest (0.044) at −0.35 eV."]}, "run_times": {"this_property": ["Our DFT code, r²SCAN single point with density of states (3 atoms, 1,690 k-points, 10,944-point k-mesh for the density of states): 13 s on 4 vCPUs (Intel Xeon)."]}}